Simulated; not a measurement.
{"formula": "K3La3CeS8", "space_group": "R-3m", "property": "orbital make-up of the electronic states", "method": {"name": "r²SCAN+rVV10, with Löwdin's projections of the states", "program": "our DFT code", "known_error": "In our tests on 61 crystals, our DFT code and VASP agreed within 0.05 eV on a centre and 1 point on a share nine times in ten, but another choice of orbitals often changes a share by 10 to 60% of itself, and typically moves a centre by 0.1 eV, or by 0.3 for an early metal's d and 0.7 for a metal's p."}, "notes": ["Our DFT code projects the states on free atoms' orbitals, made orthogonal by Löwdin's method, and our own script averages over energy, so counts and shares are approximate.", "A shell's centre is the mean energy of the middle 80% of its filled states, over all its element's atoms, and its marks are the means around their 10% and 90% points. Its count includes its share of the bonds, so a formally empty shell has one too.", "Energies are from the valence-band top, and states are counted down to −12 eV, or −17 for K 3p, La 5d, Ce 5d and S 3p. A shell may have gaps between its marks, so its centre is a mean and needn't be a level. Weight in a distant band can pull a mark far out, and the centre too.", "The shares of the highest filled and the lowest empty state are means over any states that are degenerate with them. Those within 0.3 eV can differ, since a flatter band nearby can outweigh that state.", "The rest of the states lies in shells that aren't named, such as most elements' outer s, or in no orbital, as between the atoms. Most metals' empty p shells aren't projected on, so their neighbours' counts and shares take in part of that weight.", "The d shells of La and Ce are wide enough to take in part of the neighbours' states, so their weight in the filled states can be too high.", "The f shell of La is empty in the free atom, so its count is mixed in from other states, and its weight in the filled states depends much on the projection.", "These states are calculated without spin–orbit coupling, which would split Ce 4f.", "The remaining notes are on the crystal's structure and ground state.", "r²SCAN leaves the 4f electron of trivalent Ce at the Fermi level, which can make an insulator a metal. A partly filled 4f shell has several states in r²SCAN, and a calculation can end in one that is up to 0.1 eV per atom above the lowest.", "The gap in r²SCAN+rVV10 is typically 20 to 30% too narrow, by our tests."], "caution": "The crystal's structure or ground state is in some doubt; see the notes after the results.", "values": {"filled_shells": {"K 3p": {"electrons_per_atom": 6.0, "centre_eV": -12.29, "lower_mark_eV": -12.4, "upper_mark_eV": -12.1}, "La 5d": {"electrons_per_atom": 1.7, "centre_eV": null, "lower_mark_eV": null, "upper_mark_eV": -0.6}, "La 4f": {"electrons_per_atom": 0.2, "centre_eV": -0.5, "lower_mark_eV": -3.5, "upper_mark_eV": -0.1}, "Ce 5d": {"electrons_per_atom": 2.1, "centre_eV": null, "lower_mark_eV": null, "upper_mark_eV": -0.8}, "Ce 4f": {"electrons_per_atom": 1.0, "centre_eV": -0.3, "lower_mark_eV": -1.0, "upper_mark_eV": -0.1}, "S 3p": {"electrons_per_atom": 4.8, "centre_eV": -0.92, "lower_mark_eV": -1.8, "upper_mark_eV": -0.2}}, "shares_within_0.3_eV_of_the_valence_band_top_percent": {"S 3p": 86, "Ce 4f": 6, "La 4f": 3, "La 5d": 2, "the rest": 3}, "shares_within_0.3_eV_of_the_conduction_band_bottom_percent": {"Ce 4f": 95, "S 3p": 3, "La 5d": 1, "the rest": 1}, "shares_of_the_highest_filled_state_percent": {"S 3p": 92, "La 4f": 5, "the rest": 3}, "shares_of_the_lowest_empty_state_percent": {"Ce 4f": 99, "La 5d": 1}}, "structure": {"cell": {"a": 8.463, "c": 21.867}, "sites": [["K", "9d", 0.5, 0, 0.5], ["La", "9e", 0.5, 0, 0], ["Ce", "3a", 0, 0, 0], ["S", "6c", 0, 0, 0.2628], ["S", "18h", 0.1584, 0.8416, 0.0669]], "relaxed_in": "r²SCAN+rVV10", "starting_structure": "a calculated one from the Alexandria database"}, "ground_state": {"method": "r²SCAN+rVV10", "program": "our DFT code", "energy_above_hull_meV_per_atom": 39, "magnetic_order": "none"}, "notes_on_the_results": {"notes": ["Part of La 5d lies far down, among the s bands, which pull its lower mark down to −10.6 eV, and can pull its centre too, which comes out at −2.35 eV, so neither is given as a value.", "Part of Ce 5d lies far down, among the s bands, which pull its lower mark down to −10.6 eV, and can pull its centre too, which comes out at −2.63 eV, so neither is given as a value.", "The highest energy at which K 3p holds most of the states is −12.16 eV, and the next band begins 1.05 eV above that.", "The remaining notes are on the crystal's structure and ground state.", "Its Ce comes out tetravalent, with no moment, which is doubtful in a compound without N, O, F or Cl: in our tests Ce was trivalent in all 30 such compounds that had a gap and a measured structure, though most of their formulas ask for that. So the real crystal, if it exists, may have moments on Ce, and then a narrower gap or none, whatever the method's usual error."]}, "run_times": {"this_property": ["Our DFT code, r²SCAN+rVV10 single point with density of states (15 atoms, 4×4×4 k-mesh, 8×8×8 k-mesh for the density of states): 66 s on 16 vCPUs (Intel Xeon)."]}}